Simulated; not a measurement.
{"formula": "PbBr2", "space_group": "Pnma", "property": "the gap in a hybrid that is tuned to an exact condition in this crystal", "method": {"name": "an optimally tuned hybrid, starting from the crystal as relaxed in r²SCAN+rVV10", "program": "Our DFT code; Quantum ESPRESSO 7.5 and the patched development version 8.0dev_s227 for the tuning; Wannier90 4.0.3", "run_in": "an optimally tuned hybrid with spin–orbit coupling", "in_general": "It is a PBE-based variant of Wing et al.'s hybrid (arXiv:2012.03278). Exact exchange has a share 1/ε∞ at long range. At short range it is tuned until removing an electron from a valence Wannier function costs its level's depth. Elements beyond Ni bring spin–orbit coupling. On 16 simple solids' measured cells, ours missed measured gaps by 0.13 eV on average, 0.4 at worst, allowing for omitted zero-point motion. Quantum ESPRESSO gives the energies, Wannier90 the function, pydefect the images' term and our DFT code the bands. Our own scripts find the share and the function's level and spread, and take spin–orbit coupling and off-mesh edges from a simpler hybrid.", "caveats": ["With r²SCAN's permittivity in place of a hybrid's, this version's gaps lay 0.1 eV under the published method's on average in 16 solids, and 0.3 eV under at most."]}, "notes": ["The crystal as relaxed in r²SCAN+rVV10 was calculated, with no atom moved, in a hybrid based on PBE whose share of exact exchange changes smoothly with the distance between electrons, from one value to another, and is half-way at 1.3 Å. That distance, set by a range parameter of 0.2 per bohr, is held fixed. Quantum ESPRESSO and Wannier90 tuned the share, and our DFT code gave the bands.", "The share at short range was tuned on a Wannier function of the topmost isolated valence bands (6 per formula unit), the one whose mean level was highest in a first trial. Its centre is at Br, and its spread is 2.61 Å².", "None of the solids behind this hybrid's stated error has an element beyond Ba, so its error here may be larger."], "values": {"band_gap_by_the_optimally_tuned_hybrid_in_eV": 4.05, "excess_of_the_least_direct_gap_over_the_band_gap_by_the_optimally_tuned_hybrid_in_eV": 0.1, "tuned_share_of_exact_exchange_at_short_range_in_%": 34.9, "spread_of_the_Wannier_function_that_it's_tuned_on_in_Å²": 2.61}, "structure": {"cell": {"a": 8.004, "b": 4.725, "c": 9.581}, "sites": [["Pb", "4c", 0.2344, 0.25, 0.0895], ["Br", "4c", 0.0172, 0.25, 0.8384], ["Br", "4c", 0.1419, 0.25, 0.4206]], "relaxed_in": "r²SCAN+rVV10", "starting_structure": "a measured one from the Crystallography Open Database"}, "notes_on_the_results": {"notes": ["At long range the share is 18.0%, the inverse of the electronic permittivity, which by perturbation theory in r²SCAN is 5.56, the mean of the principal values 5.32, 5.54 and 5.82.", "In exact theory, taking an electron out of the highest filled level costs just that level's depth. A solid's bands are too spread out to show whether a hybrid obeys this, so it is asked of the function. In a cell of 48 atoms, with 0.33 eV added for the hole's periodic images, taking the electron out cost 0.18 eV more than the depth at a share of 27%, and 0.02 eV less than the depth at a share of 36%. A straight line through those gives the tuned share, 34.9%. An error of a tenth in the images' term would move that by 1.5 points.", "Band gap in the tuned hybrid, with spin–orbit coupling: 4.05 eV, indirect, from a point near k = (0, 0.33, 0) to Γ. The least direct gap is 4.15 eV, at a point near k = (0, 0, 0.11). Without the coupling the band gap is 4.69 eV. The change that the coupling makes was found on a coarser k-mesh. Here k is in the reciprocal axes of the conventional cell."]}, "run_times": {"this_calculation": ["Our DFT code, r²SCAN DFPT permittivity and Born charges with their ground state (12 atoms, 45 k-points, 96-point k-mesh for the field's response in a reduced basis): 2.6 min on 16 vCPUs (Intel Xeon).", "pydefect, image-charge correction: 2 s on 4 vCPUs (AMD EPYC).", "Our DFT code, PBE-based global hybrid single point with band energies, 2 runs (12 atoms): 83 s (18 k-points, bands at 13 k-points) and 88 s (16 k-points, bands at 11 k-points) on 16 vCPUs (AMD EPYC).", "Our DFT code, range-separated hybrid single point, 2 runs (12 atoms): 19 s (16 k-points) and 19 s (18 k-points) on 16 vCPUs (AMD EPYC).", "Our DFT code, r²SCAN+SOC single point with band energies (12 atoms, 24 k-points, with a search for the band edges over many further k-points): 5.5 min on 16 vCPUs (AMD EPYC).", "Our DFT code, PBE-based global hybrid+SOC single point with band energies (12 atoms, 18 k-points, bands at 4 k-points): 12 min on 16 vCPUs (AMD EPYC)."]}}